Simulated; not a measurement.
{"material": "GaN with Gd on 8.33% of the cation sites, as a (0001) film at 0% biaxial strain", "series": ["GaN with 4 X on cation sites, in a cell of 48 formula units, as a film at 0% strain: the element X changes", "GaN with n Gd on cation sites, in a cell of 48 formula units, as a film at 0% strain: the number n changes", "GaN with 4 Gd on cation sites, in a cell of 48 formula units, as a film: the strain changes"], "method": "Plane-wave PAW DFT in our DFT code, with static nuclei, in a neutral periodic cell of 48 formula units, Ga44Gd4N48. Structures were searched with the learned potential PET-MAD, which also proposed the steps, and relaxed on r²SCAN+rVV10's forces at the k-point (¼, ¼, ¼). Values in r²SCAN, PBEsol and LDA are each relaxed again in that functional, on its own lattice, and HSE06's are single points on the r²SCAN+rVV10 structures. Energies, gaps and charges are taken on four k-points that include Γ, after a search for lower electronic states, which also tries spin in the main method, and in the others if the gap is narrow. A gap is between the last filled and the first empty level there, a defect's included. The smooth cutoff is centred at 570 eV, or 510 eV in HSE06. The film is a bulk cell with no surfaces, whose plane is held at this strain from the same composition's stress-free wurtzite phase (positive is tensile). Its height is free. The cations are in one fixed quasi-random arrangement. The 4f shell of Gd is held in the core. Coordinations are Hoppe's effective ones, with their weighted bond lengths. The dopants' and vacancies' sites aren't searched again in the reversed state, so it can differ in energy. Uniform reversal is a climbing elastic band on which the columns of atoms along c are held in step. The atoms are otherwise free. A barrier is its top over the starting state. That top wasn't tested for a second unstable direction, so a lower way may lie beside it. The polarisation is half the charge that a reversal moves along c, by Berry phases. Those phases, and the images' and the reversed state's energies, are at (¼, ¼, ¼). The steepest slope is the field along c at which the band's own path would run downhill throughout. Nothing is relaxed in a field, so it only estimates the intrinsic coercive field. Real films switch by nuclei and moving walls, at lower fields. The free path holds no atoms, and its barrier depends on the cell's size. It was searched with PET-MAD, on which its way between the saddles rests. The other methods have only the saddle that is highest in the main one.", "known_errors": ["The checks against measurements give mean differences, for r²SCAN+rVV10 unless another method is named. Our marks were set beforehand. A value's is in brackets, and changes between compositions or stresses have to be within 50% of their size, with 80% going the right way.", "The polarisation, against the remanent one of AlScN, AlBN, AlYN, AlGdN, GaScN and ZnMgO films: 7% off on 15 values (mark 10%); the changes are 37% off; 6 of 6 go the right way. This met our marks.", "The steepest slope of a uniform reversal's energy against its polarisation, in stress-free cells, against alloy films' coercive fields: 4.0 times as large on 9 values (mark 50%). This missed our marks. In clamped AlScN it's 6 times. Films switch by nuclei and moving walls.", "That slope's relative changes, against those of coercive fields: the changes are 39% off; 12 of 14 go the right way. This met our marks.", "Barriers have no measured values. Other dopants weren't checked, nor the effects of vacancies.", "VASP's r²SCAN+rVV10 differs by 1% on 6 barriers (of 228 meV per formula unit on average).", "In undoped crystals, on 24 barriers (of 409 meV per formula unit on average), the differences from the RPA are 3% for r²SCAN+rVV10, 4% for r²SCAN, 8% for PBEsol, 4% for LDA and 2% for HSE06.", "The free path is searched twice, the second time harder, and the lower sound one is kept. ", "Our DFT code warns that the Berry phases' mesh is coarse, but 2×2×4 k-points changed 7 polarisations by 0.2% at most.", "Another quasi-random arrangement of the dopants changed 12 uniform barriers by 4% on average, and 19 meV per formula unit at most."], "starting_state": {"r²SCAN+rVV10": {"a_A": 3.235, "c_A": 5.22, "c_over_a": 1.614, "mean_u": 0.3792, "least_and_most_buckling_of_a_column_A": [0.48, 0.69], "volume_per_cation_site_A3": 23.65, "by_element": {"Ga": {"coordination": 4.0, "bond_A": 1.953, "bader_charge_e": 1.65}, "Gd": {"coordination": 4.0, "bond_A": 2.229, "bader_charge_e": 1.91}, "N": {"coordination": 3.8, "bond_A": 1.961, "bader_charge_e": -1.67}}, "mean_stress_in_the_plane_GPa": 0.0}, "gap_eV": {"r²SCAN+rVV10": 2.29, "HSE06": 3.18}}, "uniform_reversal": {"by the layered hexagonal structure": {"motion": "Each buckled layer flattens, and buckles the other way.", "barrier_meV_per_formula_unit": {"r²SCAN+rVV10": 513.4, "r²SCAN": 503.8, "PBEsol": 485.8, "LDA": 511.3, "HSE06": 511.5}, "polarisation_uC_per_cm2": {"r²SCAN+rVV10": 127.2, "r²SCAN": 126.6, "PBEsol": 126.9, "LDA": 129.5}, "steepest_slope_as_a_field_there_and_back_MV_per_cm": {"r²SCAN+rVV10": [41.7, 41.7], "r²SCAN": [41.0, 40.9], "PBEsol": [39.5, 39.5], "LDA": [42.1, 42.1]}, "reversed_state's_energy_meV_per_formula_unit": {"r²SCAN+rVV10": 0.5, "r²SCAN": 0.5, "PBEsol": 0.4, "LDA": 0.4}, "r²SCAN+rVV10": {"anions'_mean_travel_against_the_cations_A": 1.261, "effective_charge_of_an_anion_over_that_travel_e": -2.98, "images": {"charge_switched_uC_per_cm2": [0.0, 2.0, 10.6, 28.4, 54.8, 89.3, 127.3, 165.3, 199.9, 226.1, 244.2, 252.6, 254.4], "energy_meV_per_formula_unit": [0.0, 2.9, 26.0, 110.7, 271.4, 442.7, 514.0, 442.7, 269.8, 110.4, 24.8, 3.1, 0.5], "largest_force_left_eV_per_A": 0.04}}, "top": {"r²SCAN+rVV10": {"a_A": 3.235, "c_A": 5.148, "c_over_a": 1.591, "mean_u": 0.5001, "least_and_most_buckling_of_a_column_A": [-0.01, 0.01], "volume_per_cation_site_A3": 23.33, "by_element": {"Ga": {"coordination": 3.1, "bond_A": 1.858, "bader_charge_e": 1.68}, "Gd": {"coordination": 4.2, "bond_A": 2.209, "bader_charge_e": 1.91}, "N": {"coordination": 2.9, "bond_A": 1.861, "bader_charge_e": -1.7}}, "mean_stress_in_the_plane_GPa": -15.9}, "gap_eV": {"r²SCAN+rVV10": 2.23, "HSE06": 3.05}}}}, "lowest_free_path_found": {"search": "PET-MAD relaxed 10 paths, towards 1 reversed state. The one that was kept, by its r²SCAN+rVV10 top, began as the route by the layered hexagonal structure, taken by single columns. It has 20 high summits in PET-MAD, of which r²SCAN+rVV10 refined 2.", "barrier_meV_per_formula_unit": {"r²SCAN+rVV10": 100.1, "r²SCAN": 94.2, "PBEsol": 94.1, "LDA": 100.8, "HSE06": 91.6}, "r²SCAN+rVV10": {"barrier_eV_per_cell": 4.8, "barrier_over_the_lowest_uniform_one": 0.19, "columns_at_the_top": {"under a fifth of the way": 13, "on their way": 1, "over four fifths of the way": 10}}, "top": {"r²SCAN+rVV10": {"a_A": 3.235, "c_A": 5.319, "c_over_a": 1.644, "mean_u": 0.4793, "least_and_most_buckling_of_a_column_A": [-0.73, 0.73], "volume_per_cation_site_A3": 24.1, "by_element": {"Ga": {"coordination": 3.9, "bond_A": 1.945, "bader_charge_e": 1.66}, "Gd": {"coordination": 4.1, "bond_A": 2.241, "bader_charge_e": 1.92}, "N": {"coordination": 3.8, "bond_A": 1.953, "bader_charge_e": -1.68}}, "mean_stress_in_the_plane_GPa": -1.2}, "gap_eV": {"r²SCAN+rVV10": 2.09, "HSE06": 2.94}}}, "changes": {"from": "GaN with Gd on 8.33% of the cation sites, stress-free", "the barrier to uniform reversal by the layered hexagonal structure, in meV per formula unit": {"r²SCAN+rVV10": 90.4, "r²SCAN": 75.1, "PBEsol": 88.2, "LDA": 98.1, "HSE06": 86.8, "methods_agree_on_the_sign": "yes"}, "the barrier on the lowest free path found, in meV per formula unit": {"r²SCAN+rVV10": 0.1, "r²SCAN": 0.6, "PBEsol": 0.2, "LDA": -0.1, "HSE06": 1.4, "methods_agree_on_the_sign": "too close to tell"}, "the polarisation that reverses by the layered hexagonal structure, in μC/cm²": {"r²SCAN+rVV10": 0.0, "r²SCAN": 0.0, "PBEsol": 0.0, "LDA": 0.0, "methods_agree_on_the_sign": "too close to tell"}}, "r²SCAN+rVV10_structure_at_the_top_by_the_layered_hexagonal_structure": {"cell_A": [[9.705, 0.0, 0.0], [0.0, 11.206, 0.0], [0.0, 0.0, 10.297]], "fractional_positions": {"Ga": "0.0012 0.0004 0.9765; 0.1662 0.2518 0.9751; 0.0025 0.1679 0.2105; 0.1636 0.4195 0.2110; 0.9912 0.0034 0.4610; 0.1579 0.2514 0.4620; 0.0000 0.1685 0.7307; 0.1615 0.4151 0.7167; 0.0014 0.5004 0.9705; 0.1644 0.7505 0.9674; 0.0026 0.6664 0.2147; 0.1643 0.9137 0.2103; 0.9888 0.4990 0.4677; 0.1556 0.7512 0.4693; 0.9991 0.6641 0.7278; 0.1600 0.9163 0.7215; 0.3320 0.9984 0.9695; 0.4996 0.2463 0.9716; 0.3295 0.1677 0.2094; 0.4977 0.4081 0.2179; 0.5079 0.2475 0.4700; 0.3277 0.1598 0.7320; 0.3323 0.4995 0.9647; 0.5001 0.7516 0.9582; 0.3295 0.6689 0.2035; 0.4973 0.9243 0.2163; 0.5080 0.7527 0.4825; 0.3278 0.6736 0.7315; 0.5019 0.9172 0.7285; 0.6683 0.9978 0.9636; 0.8339 0.2470 0.9741; 0.6673 0.1645 0.2079; 0.8359 0.4087 0.2018; 0.6761 0.0026 0.4797; 0.8335 0.2493 0.4663; 0.6737 0.1586 0.7313; 0.8401 0.4142 0.7405; 0.6676 0.4997 0.9696; 0.8349 0.7515 0.9703; 0.8366 0.9230 0.2198; 0.6767 0.4986 0.4739; 0.8376 0.7519 0.4763; 0.6742 0.6734 0.7252; 0.8403 0.9169 0.7235", "Gd": "0.3313 0.9992 0.4700; 0.5049 0.4123 0.7215; 0.3281 0.5069 0.4626; 0.6660 0.6671 0.2223", "N": "0.0013 0.0050 0.2030; 0.1656 0.2515 0.2042; 0.9982 0.1649 0.4803; 0.1394 0.4102 0.4388; 0.0018 0.0030 0.7348; 0.1676 0.2518 0.7329; 0.0001 0.1675 0.9609; 0.1689 0.4185 0.9902; 0.9945 0.5025 0.2008; 0.1647 0.7463 0.1981; 0.9995 0.6603 0.4867; 0.1385 0.9087 0.4427; 0.0025 0.4978 0.7376; 0.1612 0.7544 0.7388; 0.9965 0.6669 0.9559; 0.1682 0.9169 0.9895; 0.3304 0.0033 0.2274; 0.4971 0.2446 0.2044; 0.3318 0.1924 0.4720; 0.5212 0.4100 0.4805; 0.3271 0.9940 0.7126; 0.5018 0.2211 0.7359; 0.3307 0.1640 0.9693; 0.4970 0.4151 0.9575; 0.3372 0.5020 0.2250; 0.4788 0.7649 0.2038; 0.3321 0.6988 0.4778; 0.5260 0.9117 0.4967; 0.3130 0.5106 0.7047; 0.5027 0.7473 0.7368; 0.3330 0.6651 0.9587; 0.4978 0.9193 0.9480; 0.6663 0.9975 0.2063; 0.8364 0.2450 0.2238; 0.6696 0.1638 0.4556; 0.8325 0.4129 0.4730; 0.6739 0.9953 0.7373; 0.8316 0.2496 0.7169; 0.6687 0.1650 0.9837; 0.8356 0.4124 0.9693; 0.6653 0.4762 0.1951; 0.8563 0.7628 0.2444; 0.6687 0.6631 0.4657; 0.8340 0.9179 0.4747; 0.6908 0.5134 0.7474; 0.8379 0.7535 0.7021; 0.6688 0.6698 0.9811; 0.8355 0.9151 0.9688"}}, "run_times": ["one route's r²SCAN+rVV10 relaxations and elastic bands in our DFT code, with starts and steps from PET-MAD (96 atoms): 1,039 s on 8 vCPUs (Intel Xeon).", "a search for paths with PET-MAD, and its r²SCAN+rVV10 saddles in our DFT code, 2 runs (96 atoms): 2,096 to 3,703 s each on 16 vCPUs (AMD EPYC, Intel Xeon).", "r²SCAN+rVV10 single points in our DFT code, with a search for lower electronic states and Bader charges (96 atoms): 1,511 s on 8 vCPUs (Intel Xeon).", "the phases, bands and saddle relaxed again in r²SCAN, in our DFT code, with steps from PET-MAD (96 atoms): 1,177 s on 8 vCPUs (Intel Xeon).", "r²SCAN single points in our DFT code, with a search for lower electronic states (96 atoms): 330 s on 8 vCPUs (Intel Xeon).", "the phases, bands and saddle relaxed again in PBEsol, in our DFT code, with steps from PET-MAD (96 atoms): 282 s on 8 vCPUs (AMD EPYC).", "PBEsol single points in our DFT code, with a search for lower electronic states (96 atoms): 262 s on 8 vCPUs (AMD EPYC).", "the phases, bands and saddle relaxed again in LDA, in our DFT code, with steps from PET-MAD (96 atoms): 425 s on 8 vCPUs (AMD EPYC).", "LDA single points in our DFT code, with a search for lower electronic states (96 atoms): 151 s on 8 vCPUs (Intel Xeon).", "HSE06 single points in our DFT code, with a search for lower electronic states (96 atoms): 1,976 s on 16 vCPUs (AMD EPYC).", "r²SCAN+rVV10 single points in our DFT code, with a search for lower electronic states and Berry phases (96 atoms): 414 s on 8 vCPUs (AMD EPYC).", "r²SCAN single points in our DFT code, with a search for lower electronic states and Berry phases (96 atoms): 543 s on 8 vCPUs (Intel Xeon).", "PBEsol single points in our DFT code, with a search for lower electronic states and Berry phases (96 atoms): 407 s on 8 vCPUs (AMD EPYC).", "LDA single points in our DFT code, with a search for lower electronic states and Berry phases (96 atoms): 377 s on 8 vCPUs (Intel Xeon)."]}